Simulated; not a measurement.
{"material": "amorphous HfAl₂O₅", "defect": "interstitial B", "method": "These results are calculated by density functional theory, in the hybrid HSE06 unless a key names another functional. The film is modelled by 6 periodic cells, with no surface, which were chosen from 8 for a low energy and a wide gap. First the learned potential PET-MAD-S 1.6 quenched them from the melt at about 70 K/ps, with springs to keep hot anions from pairing. r²SCAN then aged each by keeping whichever of over 100 local disturbances lowered it, and r²SCAN+rVV10 relaxed it to zero stress. Plain r²SCAN then relaxed its atoms once more. Each site is a random hollow of a cell. The film only relaxes about the defect, and isn't melted or annealed with it, so an impurity that was there during growth may be bonded otherwise. The search can move the defect by a bond or more, and to another place at each charge. Our plane-wave PAW DFT code relaxed each charge at fixed volume and spin, first in r²SCAN (500 eV) from distorted starts and from the neighbouring charges' structures, and then in HSE06 (450 eV) from the best of those, at the k-point (¼, ¼, ¼), with Γ too for the band edges. Spin–orbit coupling and zero-point motion are left out. Charged cells have Kumagai and Oba's correction, and vertical levels that of Gake et al., both in our own code, with the film's dielectric constants from perturbation theory in r²SCAN, at Γ in one to three of its cells.", "known_error": "In our tests, mostly on vacancies, H and main-group guests in oxides and nitrides, a site's thermodynamic level in HSE06 moved by 0.05 eV in VASP at the same structures (root mean square), by 0.2 in a cell four times as large, and by 0.2 with 60% more starts, which moved a mean of six sites by 0.1. Most hardly moved, and a few by 1 eV or more. Those starts moved HSE06's vertical levels by 0.4 eV, and formation energies in both HSE06 and r²SCAN by 0.2, apart from two sites in Si₃N₄. Where we compared them, HSE06's gaps of such cells lay from about 1.5 eV under measured ones (SiO₂ and AlN) to about 1 over (Nb₂O₅), so whether a level near an edge is in a real film's gap isn't settled.", "check_against_measurements": "In HSE06, eleven vertical levels in amorphous oxides were 0.9 eV from measured absorption, photoemission and detrapping energies (root mean square), which misses our bar of 0.6, though an absorption also has the attraction that these leave out. The error in a change was 1.2 eV, against 2.1 for predicting none. HSE06's thermodynamic levels in two silicate glasses failed against redox potentials in melts: under 80% of pairs were in order, and changes were worse than predicting none. A melt compensates each charge and these cells don't, and the errors follow the defect's charge, by about 1 eV for each unit.", "definitions": "A level is the Fermi level at which two relaxed charges are equal in energy, whatever barrier lies between them. A vertical level keeps the atoms of its first charge, and has no attraction between electron and hole. Each method's edges are its own highest filled and lowest empty levels of the same cell with nothing added. They can be tail states, and they and the film's own traps can lie on the miscoordinated atoms that a fast quench leaves. U is the level at which a charge gains an electron less that at which it loses one. It is given only at sites where every carrier is on or beside the defect, and the spin on the B changes in both steps with no bond between anions made or broken, so its mean needn't be the difference of the mean levels. A carrier counts as spread if under about half of it lies in a sphere of 15 atoms' volume. So small a cell can't hold a shallow, hydrogen-like state. A state with no unpaired electron is spin-restricted. Each method has its own state of each charge, which is the lowest that it found, except that one with a spread carrier has to be 0.7 eV lower to count, and one with a carrier trapped elsewhere 0.5 eV. Charges that weren't tried can be lower, as the film itself can trap further carriers. A bond is any contact within 0.45 Å of the covalent radii's sum that no third atom bridges at over 80°. Formation energies have the Fermi level at the method's own valence edge, and exchange atoms with α-rhombohedral B. They leave out what the glass itself gained, where undoing the defect shows a gain. If the B held all the change, its formal valence would be the charge. An atom's spin or share is that in its Voronoi cell.", "charges_tried": ["+3", "+2", "+1"], "site": "3 of 6", "place_angstrom": [0.16, 6.41, 3.56], "the_host_cells_atoms_by_number_of_bonds_in_r2scan": {"Al": {"4": 9, "5": 15, "6": 4}, "Hf": {"6": 4, "7": 8, "8": 2}, "O": {"2": 1, "3": 47, "4": 22}}, "structure_before_relaxing_made_from_the_r2scan_host": {"lattice_angstrom": [[10.481, 0.263, -0.038], [0.264, 10.59, -0.136], [-0.039, -0.135, 10.837]], "positions_angstrom": {"Al1": [2.54, 3.18, 4.39], "Al2": [7.61, 3.88, 3.61], "Al3": [4.09, 4.8, 6.17], "Al4": [2.14, 8.14, 10.09], "Al5": [4.67, 5.15, 3.28], "Al6": [9.76, 1.92, 10.57], "Al7": [1.59, 0.49, 8.94], "Al8": [3.72, 10.26, 3.5], "Al9": [9.7, 6.68, 6.04], "Al10": [6.31, 9.16, 2.06], "Al11": [3.95, 3.42, 10.56], "Al12": [9.69, 4.06, 1.84], "Al13": [10.24, 7.91, 8.89], "Al14": [7.59, 6.3, 1.47], "Al15": [4.96, 1.39, 8.42], "Al16": [0.6, 8.87, 3.81], "Al17": [2.54, 2.82, 7.79], "Al18": [7.03, 5.8, 5.54], "Al19": [2.71, 5.88, 8.88], "Al20": [3.35, 7.82, 2.44], "Al21": [9.65, 8.5, 0.91], "Al22": [8.26, 8.24, 3.76], "Al23": [1.1, 8.61, 6.72], "Al24": [0.82, 0.79, 4.53], "Al25": [1.73, 5.48, 1.15], "Al26": [1.81, 6.0, 4.28], "Al27": [3.59, 10.35, 6.35], "Al28": [10.05, 3.88, 5.13], "Hf29": [7.59, 8.49, 7.12], "Hf30": [4.67, 6.72, 10.85], "Hf31": [1.92, 1.95, 1.38], "Hf32": [9.55, 1.03, 7.12], "Hf33": [7.17, 3.52, 10.49], "Hf34": [4.58, 7.74, 7.24], "Hf35": [7.5, 0.05, 9.79], "Hf36": [8.48, 0.85, 2.29], "Hf37": [7.74, 6.49, 9.3], "Hf38": [5.11, 1.92, 2.23], "Hf39": [4.42, 10.18, 0.06], "Hf40": [10.28, 4.29, 8.42], "Hf41": [7.05, 3.12, 7.06], "Hf42": [6.4, 0.3, 5.38], "O43": [5.92, 7.19, 5.9], "O44": [7.96, 4.56, 1.71], "O45": [9.86, 8.2, 7.03], "O46": [2.31, 8.97, 3.36], "O47": [3.54, 5.99, 7.27], "O48": [9.78, 6.16, 9.02], "O49": [5.51, 3.45, 0.78], "O50": [1.46, 7.47, 8.39], "O51": [1.8, 4.37, 8.51], "O52": [10.19, 2.38, 1.48], "O53": [0.83, 7.2, 5.14], "O54": [5.82, 8.59, 0.39], "O55": [3.98, 3.45, 3.28], "O56": [5.61, 10.54, 9.31], "O57": [8.08, 6.46, 7.06], "O58": [5.83, 0.27, 1.38], "O59": [9.23, 0.88, 9.25], "O60": [10.29, 5.06, 6.48], "O61": [0.83, 10.07, 7.77], "O62": [8.57, 6.69, 4.64], "O63": [2.51, 3.87, 0.84], "O64": [0.13, 5.12, 1.5], "O65": [9.0, 2.91, 7.6], "O66": [8.76, 10.03, 0.68], "O67": [7.3, 4.57, 8.74], "O68": [1.02, 1.2, 10.51], "O69": [7.99, 1.82, 0.42], "O70": [9.35, 3.62, 10.21], "O71": [10.23, 0.31, 3.19], "O72": [5.78, 4.56, 6.37], "O73": [2.15, 6.3, 10.61], "O74": [7.14, 7.6, 2.54], "O75": [0.38, 8.28, 10.57], "O76": [5.58, 1.7, 6.75], "O77": [7.02, 2.29, 3.01], "O78": [7.91, 10.47, 7.52], "O79": [7.94, 1.5, 5.73], "O80": [4.77, 8.89, 3.0], "O81": [2.9, 8.75, 6.54], "O82": [3.98, 2.82, 8.86], "O83": [4.47, 6.33, 1.99], "O84": [0.94, 2.09, 8.15], "O85": [2.09, 6.49, 2.61], "O86": [7.81, 9.14, 5.25], "O87": [3.59, 5.64, 4.64], "O88": [0.47, 9.8, 5.34], "O89": [3.74, 1.65, 11.16], "O90": [6.23, 7.64, 8.49], "O91": [0.09, 1.95, 5.62], "O92": [8.02, 4.15, 5.43], "O93": [2.73, 9.84, 9.73], "O94": [4.16, 5.06, 9.86], "O95": [9.83, 8.37, 2.75], "O96": [8.5, 8.55, 9.11], "O97": [3.12, 0.86, 7.83], "O98": [5.28, 9.72, 6.41], "O99": [4.96, 0.77, 4.01], "O100": [6.61, 2.11, 9.07], "O101": [3.21, 0.46, 2.07], "O102": [6.57, 5.88, 0.04], "O103": [3.09, 3.32, 6.12], "O104": [1.64, 2.03, 3.42], "O105": [3.3, 8.44, 0.77], "O106": [1.22, 4.37, 4.44], "O107": [2.6, 0.41, 5.05], "O108": [7.59, 10.04, 3.11], "O109": [8.67, 7.14, 0.4], "O110": [3.78, 7.56, 9.22], "O111": [6.33, 5.11, 3.8], "O112": [9.38, 3.67, 3.52], "B113": [0.16, 6.41, 3.56]}}, "gap_in_hse06_ev": 5.73, "gap_in_r2scan_ev": 4.53, "levels": [{"charges": "+3/+2", "above_valence_edge_in_hse06_ev": 4.75, "below_conduction_edge_in_hse06_ev": 0.98, "above_valence_edge_in_r2scan_ev": 3.86}, {"charges": "+2/+1", "above_valence_edge_in_hse06_ev": 3.11, "below_conduction_edge_in_hse06_ev": 2.62, "above_valence_edge_in_r2scan_ev": 2.3}, {"charges": "+3/+1", "above_valence_edge_in_hse06_ev": 3.93, "below_conduction_edge_in_hse06_ev": 1.8, "above_valence_edge_in_r2scan_ev": 3.08}], "vertical_levels": [{"from_charge": "+2", "to_charge": "+3", "above_valence_edge_in_hse06_ev": 1.45, "below_conduction_edge_in_hse06_ev": 4.28}, {"from_charge": "+1", "to_charge": "+2", "above_valence_edge_in_hse06_ev": 1.4, "below_conduction_edge_in_hse06_ev": 4.33}], "u_by_charge_in_hse06_ev": {"+2": -1.64}, "states_in_hse06": [{"charge": "+3", "unpaired_electrons": 0, "lowest_of_the_charges_tried_at_fermi_levels": "below 3.93 eV", "formation_energy_in_r2scan_ev": -7.46, "correction_included_in_hse06_ev": 1.28, "bonds_of_the_added_B": "O at 1.45, O at 1.46, O at 1.48, O at 1.54 Å", "unpaired_electrons_tried_in_either_method": [0], "starts": {"HSE06": 1, "r²SCAN": 15}, "largest_force_ev_per_angstrom": 0.029, "relaxed_positions_of_atoms_that_moved_over_0.15_angstrom": {"Al11": [3.85, 3.34, 10.77], "Al12": [9.69, 4.12, 1.67], "Al13": [10.23, 8.85, 8.73], "Al14": [6.85, 6.04, 1.91], "Al16": [0.68, 8.99, 3.71], "Al18": [7.13, 5.8, 5.68], "Al19": [2.23, 6.05, 8.64], "Al20": [3.53, 7.71, 2.39], "Al21": [9.73, 8.65, 0.92], "Al23": [1.1, 8.55, 6.58], "Al25": [2.07, 5.34, 0.92], "Al28": [10.2, 3.96, 5.06], "Hf30": [4.85, 6.81, 10.59], "Hf31": [1.8, 1.72, 1.48], "Hf32": [9.41, 0.94, 7.03], "Hf35": [7.36, 0.08, 9.83], "Hf37": [7.9, 6.48, 9.34], "Hf38": [5.24, 1.98, 2.3], "Hf40": [10.27, 4.05, 8.34], "O43": [6.0, 7.18, 6.06], "O45": [9.71, 8.38, 6.91], "O46": [2.4, 8.68, 3.43], "O48": [9.9, 5.78, 9.33], "O50": [1.17, 7.5, 8.26], "O55": [4.11, 3.48, 3.37], "O57": [8.16, 6.47, 7.22], "O59": [9.17, 0.72, 9.23], "O61": [0.71, 9.95, 7.86], "O63": [2.38, 3.59, 1.04], "O64": [0.24, 5.04, 0.92], "O65": [8.92, 2.76, 7.59], "O70": [9.32, 3.45, 10.17], "O71": [10.42, 0.34, 3.11], "O73": [1.35, 6.38, 10.51], "O74": [7.33, 7.66, 2.4], "O75": [0.38, 8.74, 10.51], "O82": [3.96, 2.9, 9.02], "O83": [4.93, 6.36, 1.96], "O85": [2.39, 6.22, 2.5], "O89": [3.74, 1.58, 11.37], "O90": [6.04, 7.42, 8.72], "O94": [3.6, 5.16, 10.67], "O101": [2.94, 0.12, 2.04], "O105": [3.32, 8.19, 0.69], "O109": [9.3, 7.1, 0.27], "O110": [3.47, 7.34, 9.18], "O111": [6.44, 5.19, 3.57], "O112": [9.52, 4.02, 3.43], "B113": [-0.06, 6.02, -0.14]}}, {"charge": "+2", "unpaired_electrons": 1, "carriers": "on or beside the defect", "formation_energy_in_r2scan_ev": -3.6, "correction_included_in_hse06_ev": 0.72, "bonds_of_the_added_B": "O at 1.40, O at 1.44, O at 1.48 Å", "atoms_with_most_spin": [{"atom": "B113", "spin": 0.39}, {"atom": "Hf33", "spin": 0.12, "from_the_added_atom_angstrom": 3.0, "bonds": "O at 1.99, O at 2.01, O at 2.08, O at 2.13, O at 2.27, O at 2.58, O at 2.86 Å"}, {"atom": "Hf37", "spin": 0.11, "from_the_added_atom_angstrom": 2.7, "bonds": "O at 2.04, O at 2.11, O at 2.12, O at 2.17, O at 2.20, O at 2.24, O at 2.27 Å"}], "other_minima": [{"uncorrected_energy_over_this_in_hse06_ev": -0.15, "unpaired_electrons": 1, "carriers": "some trapped elsewhere in the film"}], "unpaired_electrons_tried_in_either_method": [1], "starts": {"HSE06": 2, "r²SCAN": 28}, "largest_force_ev_per_angstrom": 0.013, "relaxed_positions_of_atoms_that_moved_over_0.15_angstrom": {"Al1": [2.41, 3.21, 4.21], "Al3": [3.94, 4.84, 6.06], "Al5": [4.58, 5.07, 3.17], "Al9": [9.78, 6.52, 5.91], "Al12": [10.06, 4.12, 2.43], "Al13": [10.33, 7.8, 8.99], "Al14": [7.68, 6.38, 1.6], "Al16": [0.61, 8.68, 3.87], "Al18": [6.91, 5.78, 5.45], "Al19": [2.86, 5.9, 8.8], "Al21": [9.66, 8.65, 0.94], "Al24": [0.82, 0.64, 4.57], "Al25": [1.76, 5.47, 0.98], "Al26": [1.69, 5.94, 3.95], "Al28": [9.42, 3.28, 5.49], "Hf29": [7.8, 8.29, 7.1], "Hf32": [9.42, 0.9, 7.22], "Hf35": [7.47, 0.18, 9.86], "Hf36": [8.48, 0.95, 2.42], "Hf40": [10.48, 4.23, 8.1], "Hf41": [6.89, 3.23, 7.17], "O43": [6.09, 7.24, 6.0], "O44": [8.31, 4.81, 2.16], "O45": [10.01, 7.98, 7.0], "O47": [3.59, 6.11, 7.16], "O48": [9.98, 5.91, 9.41], "O51": [1.93, 4.44, 8.28], "O52": [10.4, 2.68, 1.47], "O53": [0.72, 7.0, 4.89], "O55": [3.88, 3.4, 3.14], "O57": [8.31, 6.26, 7.26], "O59": [9.18, 1.1, 9.27], "O60": [10.36, 4.82, 6.13], "O62": [8.44, 6.75, 4.76], "O64": [0.04, 5.03, 0.97], "O65": [8.99, 2.99, 7.38], "O66": [8.83, 10.2, 0.68], "O67": [7.17, 4.52, 8.82], "O69": [8.14, 2.03, 0.52], "O70": [9.64, 3.7, 10.0], "O72": [5.63, 4.58, 6.33], "O78": [7.97, 10.34, 7.66], "O85": [1.92, 6.58, 2.36], "O87": [3.38, 5.53, 4.48], "O88": [0.52, 9.61, 5.37], "O91": [0.08, 1.68, 5.77], "O92": [7.81, 4.16, 5.41], "O96": [8.65, 8.35, 9.09], "O102": [6.61, 5.87, 0.24], "O103": [2.91, 3.36, 5.96], "O104": [1.64, 1.87, 3.43], "O106": [1.08, 4.35, 3.52], "O109": [8.67, 7.27, 0.48], "O112": [9.24, 3.17, 3.71], "B113": [-0.68, 4.89, -0.23]}}, {"charge": "+1", "unpaired_electrons": 0, "carriers": "on or beside the defect", "lowest_of_the_charges_tried_at_fermi_levels": "above 3.93 eV", "formation_energy_in_r2scan_ev": -1.3, "correction_included_in_hse06_ev": 0.26, "bonds_of_the_added_B": "O at 1.47, O at 1.48, O at 1.59, Hf at 2.61 Å", "unpaired_electrons_tried_in_either_method": [0, 2], "starts": {"HSE06": 1, "r²SCAN": 44}, "largest_force_ev_per_angstrom": 0.042, "relaxed_positions_of_atoms_that_moved_over_0.15_angstrom": {"Al1": [2.39, 3.25, 4.2], "Al3": [3.93, 4.86, 6.04], "Al5": [4.56, 5.07, 3.15], "Al9": [9.73, 6.5, 5.88], "Al12": [10.02, 4.13, 2.4], "Al13": [10.3, 7.75, 8.98], "Al14": [7.68, 6.38, 1.59], "Al16": [0.58, 8.73, 3.86], "Al19": [2.83, 5.9, 8.79], "Al21": [9.66, 8.68, 0.94], "Al25": [1.66, 5.46, 0.92], "Al26": [1.65, 5.95, 3.92], "Al28": [9.38, 3.24, 5.49], "Hf29": [7.75, 8.3, 7.15], "Hf32": [9.42, 0.87, 7.19], "Hf33": [7.24, 3.69, 10.67], "Hf35": [7.45, 0.25, 9.89], "Hf36": [8.49, 0.97, 2.46], "Hf37": [7.79, 6.44, 9.49], "Hf40": [10.47, 4.2, 8.12], "Hf41": [6.86, 3.29, 7.25], "O44": [8.23, 4.78, 2.15], "O45": [9.97, 7.95, 7.0], "O47": [3.54, 6.11, 7.14], "O48": [9.91, 5.89, 9.34], "O51": [1.92, 4.43, 8.27], "O52": [10.38, 2.65, 1.48], "O53": [0.69, 7.01, 4.89], "O55": [3.85, 3.4, 3.11], "O57": [8.19, 6.25, 7.11], "O59": [9.19, 1.05, 9.27], "O60": [10.3, 4.81, 6.15], "O64": [-0.06, 4.99, 0.93], "O65": [8.95, 2.94, 7.37], "O66": [8.84, 10.24, 0.71], "O67": [7.11, 4.56, 8.85], "O69": [8.13, 2.03, 0.54], "O70": [9.63, 3.63, 9.96], "O72": [5.61, 4.6, 6.38], "O78": [7.95, 10.36, 7.65], "O79": [8.04, 1.41, 5.61], "O83": [4.32, 6.33, 1.97], "O85": [1.87, 6.58, 2.31], "O87": [3.33, 5.51, 4.45], "O88": [0.49, 9.63, 5.4], "O91": [0.12, 1.71, 5.78], "O92": [7.76, 4.09, 5.43], "O96": [8.63, 8.32, 9.08], "O102": [6.55, 5.92, 0.27], "O103": [2.91, 3.37, 5.95], "O106": [1.04, 4.36, 3.5], "O109": [8.64, 7.34, 0.5], "O111": [6.16, 5.08, 3.81], "O112": [9.22, 3.17, 3.7], "B113": [-0.93, 4.84, -0.23]}}]}